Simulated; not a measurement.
{"formula": "AgCuRuF6", "space_group": "P4_2nm", "property": "relaxed structure and formation energy", "method": {"name": "r²SCAN", "program": "dft", "known_error": "On oxides and halides in our tests, it missed measured formation enthalpies by 0.07 eV per atom and volumes by 1% on average. Its competing phases and elements may have used any of our builds. Put on one zero, their energies agreed within 0.13 meV per atom in nine of ten, but about one magnetic run in fifty ended in another state."}, "notes": ["A learned potential took the relaxation's first steps, and DFT finished it. No distortion of lower symmetry was looked for, except any that an order of spins or orbitals brings, so the crystal may be unstable against one.", "The hull is built from a list of measured and predicted phases of these elements, in the same method. Most of those were relaxed by a learned potential and then loosely by DFT, which in a few left the potential's cell as it was.", "In our tests the cohesive energies of 22 transition metals missed by 0.4 eV per atom on average, and a compound carries its elements' errors in proportion.", "A label such as F1 counts that element's sites, in the structure's order.", "The formation energy is relative to fcc Ag, fcc Cu, hcp Ru and F₂ molecules.", "Our list of phases has no other structure of this formula, so none was compared.", "Its gap is called direct or indirect in the zone of the magnetic cell, which is twice as large as the crystal's primitive cell and folds its bands.", "The calculation leaves out spin–orbit coupling, which is strong on Ru, and can change or remove the moments, and with them the order and any gap.", "r²SCAN can choose the wrong magnetic order, or give one to a crystal that really has none."], "caution": "Some of these results are doubtful; see the notes after them.", "structure": {"cell": {"a": 4.929, "c": 10.079}, "sites": [["Ag", "2a", 0, 0, 0], ["Cu", "2a", 0, 0, 0.3296], ["Ru", "2a", 0, 0, 0.6713], ["F", "4c", 0.1754, 0.1754, 0.518], ["F", "4c", 0.2098, 0.2098, 0.8115], ["F", "4c", 0.2239, 0.2239, 0.1788]], "relaxed_in": "r²SCAN", "before_relaxation": {"source": "a calculated one from the Alexandria database", "space_group": "P4_2nm", "cell": {"a": 5.013, "c": 10.225}, "sites": [["Ag", "2a", 0, 0, 0], ["Cu", "2a", 0, 0, 0.3254], ["Ru", "2a", 0, 0, 0.6673], ["F", "4c", 0.175, 0.175, 0.5146], ["F", "4c", 0.2029, 0.2029, 0.808], ["F", "4c", 0.2227, 0.2227, 0.1773]]}}, "values": {"formation_energy_eV_per_atom": -1.646, "energy_above_hull_meV_per_atom": 77, "cohesive_energy_eV_per_atom": 3.68, "band_gap_eV": 0.06, "gap_is_direct": true, "least_direct_gap_eV": 0.06, "density_g_per_cm3": 5.24, "volume_Å3_per_atom": 13.6, "magnetic_order": "antiferromagnetic", "kind_of_order_is_decided_in_this_method": false, "net_moment_μB_per_formula_unit": 0.0, "dimensions_of_bonding": 3, "is_polar": true, "nearest_neighbours_Å": {"Ru–F": 1.93, "Cu–F": 2.03, "Ag–F": 2.27}, "neighbours": {"Ag": "6 F (2 at 2.27, 2 at 2.38 and 2 at 2.40 Å) [AgF₆ octahedron, angles 75 to 102°]", "Cu": "6 F (2 at 2.03, 2 at 2.18 and 2 at 2.26 Å) [CuF₆ octahedron, uneven bonds, angles 66 to 101°]", "Ru": "6 F (2 at 1.93, 2 at 1.97 and 2 at 2.03 Å) [RuF₆ octahedron, angles 77 to 96°]", "F1": "1 Ru at 1.97 Å, 1 Cu at 2.26 Å and 1 Ag at 2.27 Å", "F2": "1 Cu at 2.03 Å, 1 Ru at 2.03 Å (Cu–F–Ru 141°) and 1 Ag at 2.40 Å", "F3": "1 Ru at 1.93 Å, 1 Cu at 2.18 Å and 1 Ag at 2.38 Å"}, "shortest_distances_of_other_pairs_Å": {"Ag–Ru": 3.31, "Ag–Cu": 3.32, "Cu–Ru": 3.44}, "lowest_mixture_of_other_formulas": [{"formula": "CuRuF6", "space_group": "P-1", "share_of_atoms": 0.778, "formation_energy_eV_per_atom": -1.937, "structure_is_from": "OQMD"}, {"formula": "Ag2F", "space_group": "P-3m1", "share_of_atoms": 0.167, "formation_energy_eV_per_atom": -0.847, "structure_is_from": "the Materials Project"}, {"formula": "CuF2", "space_group": "P2_1/c", "share_of_atoms": 0.042, "formation_energy_eV_per_atom": -1.833, "structure_is_from": "the Materials Project"}, {"formula": "Ru", "share_of_atoms": 0.014}], "energy_above_that_mixture_meV_per_atom": 77}, "notes_on_the_results": {"notes": ["Through its 6 F, Ag shares edges with 1 Cu and 1 Ru, and corners with 4 Cu and 4 Ru. Through its 6 F, Cu shares edges with 1 Ag and 1 Ru, and corners with 4 Ag and 4 Ru. Through its 6 F, Ru shares edges with 1 Ag and 1 Cu, and corners with 4 Ag and 4 Cu.", "The magnetic order is undecided, since the lowest states are too close to rank with confidence.", "Against the structure on which the magnetic orders were first compared, the lowest one's relaxation shifts atoms by up to 0.06 Å.", "Without a U, the gap in r²SCAN of a compound with moments on an open d shell can be several times too narrow."]}, "run_times": {"relaxation_and_ground_state": ["The learned potential PET-MAD, first guess at the structure, which DFT may not use (18 atoms): 12 s on 4 vCPUs (Intel Xeon).", "r²SCAN single point, 10 runs (18 atoms): from 8 s (72 k-points, light settings) to 35 s (72 k-points, spin-polarised, light settings) on 4 vCPUs (AMD EPYC), summing to 4.8 min.", "r²SCAN single point, 11 runs (spin-polarised): from 13 s (36 atoms, 36 k-points, light settings) to 73 s (36 atoms, 200 k-points) on 16 vCPUs (AMD EPYC), summing to 6.4 min.", "r²SCAN relaxation, 4 runs (spin-polarised): from 40 s (18 atoms, 192 k-points, 5 steps) to 84 s (36 atoms, 100 k-points, 7 steps) on 16 vCPUs (AMD EPYC), summing to 3.6 min.", "r²SCAN single point with band energies, 2 runs (36 atoms, 200 k-points, spin-polarised): 76 s (bands at 27 k-points) and 1.7 min (bands at 61 k-points) on 16 vCPUs (AMD EPYC).", "Together these used 3.8 vCPU-hours."]}}